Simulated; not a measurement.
{"title": "A matched pair for the selective deposition of HfO₂: Hf(NMe₂)₄, with no inhibitor, on Ir(111) and on HfO₂", "precursor": "Hf(NMe₂)₄ [tetrakis(dimethylamido)hafnium]", "series": ["Selective deposition: Hf(NMe₂)₄ [tetrakis(dimethylamido)hafnium], with no inhibitor, on two surfaces. The first is each member in turn, and the second is amorphous HfO₂ with 6.7 OH per nm²"], "method": "Plane-wave PAW DFT, on periodic slabs. Learned potentials quenched any glass and proposed the poses and paths, and r²SCAN+rVV10 refined the lowest, so it gives the structures, bond lengths and charges. The other functionals' energies are single points on those structures, with hybrids only where the slab has a gap. A lower pose or path may exist, and only a few sorts of first reaction were searched.", "known_errors": "Such calculations failed our test of whether they predict a measured selectivity. A kinetic rule, which we fixed beforehand, turned their energies into a call of growth on one surface, on the other, or with no selectivity. It was right for 22 of 50 published cases (44%), where always saying “no selectivity” is right for 25. Of the 25 selective cases it got 6 and had 3 backwards, and it called 9 of the other 25 selective. Where all the functionals agreed it was right for 19 of 38. On 24 further cases it got 11, as does that same guess. This tests the slabs, the energies and that rule together, and says nothing of any one energy's accuracy. The simpler comparisons of rates that are given here weren't tested themselves, and neither they nor the methods' agreement should be read as a forecast of whether or where a film grows. Each surface is one small, ideal patch, which is taken to stay as it is. A rate is that of the most reactive site that was found, however scarce, so a face with few such sites can seem as reactive as one with many. Steps, grain boundaries, dirt, later reactions, the precursor's decomposition in the gas and the growth of nuclei are left out, so a ratio of first steps' rates isn't a film's selectivity. This method's transition states missed our check against measurements: r²SCAN+rVV10 put 18 of 19, mostly of small molecules on silicon and metals, lower against the gas than experiments do, and was off by 0.38 eV on average (76% of their mean size, or 3.7 decades in a rate at 250 °C), and rev-vdW-DF2 by 0.30 eV (59%). A second check judged r²SCAN+rVV10's mean errors by pass marks that we fixed beforehand. Its measurements are mostly of small molecules, and its desorptions mostly of weakly bound ones, near 200 K. The 55 free-energy barriers to desorption from metals were 22% off, mostly too high, which passes, but is no better than guessing one value for all (rev-vdW-DF2 was 30% off, mostly too low, and misses). Without Au and Ag r²SCAN+rVV10's error is 32%, which would miss. The 31 on bare oxides and graphite were 18% off, which passes (rev-vdW-DF2 was 29% off, and misses). The 20 prefactors of desorption were 1.5 decades off, mostly too high, which only just passes, but is no better than guessing one value for all. The 16 free-energy barriers to a first reaction on metals were 26% off, mostly too low, which misses (rev-vdW-DF2 was 26% off, mostly too low, and misses). The 14 free-energy barriers to a layer's decomposition on metals were 51% off, mostly too high, which misses, and is no better than guessing one value for all (rev-vdW-DF2 was 50% off, and misses). The worst was four times too high, in a perfect layer that left its fragments no free site, and 3 more layers gave no value. The 10 chances that a precursor reacts at a collision were 4.2 decades off, too high in 8, which misses, and is no better than guessing one value for all (rev-vdW-DF2 was 4.0 decades off, too high in 8, and misses). About half of those references are our estimates from the dose that saturates a face, whereas the calculation is for its best site. The 12 chances that H₂ or CH₄ reacts at a collision with a metal were 1.6 decades off, too high in 12, which passes (rev-vdW-DF2 was 1.0 decades off, too high in 10, and passes). The 43 full layers' densities were 27% off, which misses. On metals the outcome was right for 42 of 43 molecules that react on heating, and 18 of 27 that leave whole, which misses. Another 5 of its slowest cases hadn't ended. No rate was checked for a precursor of Mo, Ru or Hf, on a native oxide, or for any precursor on a layer. ", "definitions": "Energies are electronic ones, in eV, with no zero-point term. A binding energy, a top and a reaction energy count from the surface and the molecule apart, and are negative where they lie lower. A reaction's top is its highest saddle, or what stands in for one, and its products may lie higher still. Its barrier is that top above the whole molecule's bound state, as it's given. No barrier was searched between that state and the gas or a path's start, so the desorption barrier is taken as the binding's size. A reaction's values are those of the site where its path was followed, and its product may lie lower at another. A table of the fastest reaction's rates takes each method's own fastest at each temperature. A star marks what is bound to the surface, and ·H a molecule or ligand that has taken up a hydrogen.", "rates": {"about": "Rates are by transition-state theory, from each named method's energies on r²SCAN+rVV10's structures, with a value for each temperature. The spread is the range of the methods' logarithms. rev-vdW-DF2 and optB88-vdW are close kin, so their agreement shows little. Gases are ideal, with their translation, rigid rotation, symmetry number and spin. Calculated vibrations are r²SCAN+rVV10's harmonic ones, of the whole molecule and of the surface's light atoms that it engages. A small imaginary one counts as real, and any under 50 cm⁻¹ is raised to that. Estimated vibrations come from a rule of ours, which turns a gas's rigid motions into soft vibrations and is fitted to calculated ones, so their prefactors are only typical ones. On 919 calculated states, most of them outside that fit, it misses the free energy's thermal part by 12% on average (about 13-fold in a rate at 280 °C), and by far more with bulky ligands, so it's shifted to match a like calculated state where there is one. Every site is taken to cover 0.2 nm², to match the calculated one, to ignore its neighbours and to trap each molecule that strikes it while it's empty. Desorption follows from that by detailed balance. “At once” marks a constant over kT/h, about 10¹³ s⁻¹, where this theory fails and no spread is given. A reaction's rate is how fast an unreacted site is converted for good, if that were its only reaction. A product can fall back until its by-product leaves, or until a further step uses it up, which is assumed to take a second. Only the time that a site spends unreacted is counted, so a rate can exceed that step's. An H atom that splits off an arriving molecule on a metal is assumed not to return. The rate includes the wait for a molecule, so it can't exceed the collisions, and methods that all reach that limit may still differ on the barrier. Tunnelling, other conformers and a weakly bound molecule's free gliding are left out, so the spread isn't the whole error. These are single steps on an ideal face, and not rates of growth.", "celsius": [150, 250, 350], "pressures_Pa": {"precursor": 10}}, "surfaces": {"Ir(111)": {"is": "bare Ir(111)", "work_function_eV": {"r²SCAN+rVV10": 5.63}}, "HfO₂": {"is": "amorphous HfO₂ with 6.7 OH per nm²", "note": "This is one patch of 1.2 nm² of one glass, whose sites differ from each other and from other patches'.", "slab's_band_edges_from_the_vacuum_eV": {"r²SCAN+rVV10": {"highest_filled": -5.69, "lowest_empty": -1.4}, "HSE06-D3(BJ)": {"highest_filled": -6.39, "lowest_empty": -1.07}}}}, "precursor_on_the_clean_surfaces": {"Ir(111)": {"cell": "1.02 nm², 64 atoms before the gas, 3×3 k-points and 570 eV", "whole_molecule": {"held_by": "4 bonds between its Hf and the face's Ir and 2 bonds between its N and the face's Ir", "shortest_distances_Å": {"its Hf to the face's Ir": 2.85, "its N to the face's Ir": 2.12}, "its_most_stretched_bond": "Hf–N, by 15%", "bader_charge_of_the_bound_molecule_e": 0.42, "binding_energy_eV": {"r²SCAN+rVV10": -4.11, "rev-vdW-DF2": -3.38, "optB88-vdW": -3.51, "spread": "0.73 eV (18%)"}, "vibrations": "calculated", "desorption": {"log10_rate_constant_per_second": {"r²SCAN+rVV10": [-23.9, -14.7, -8.5], "rev-vdW-DF2": [-15.2, -7.7, -2.6], "optB88-vdW": [-16.8, -9.0, -3.7], "spread": [8.7, 7.0, 5.9]}}}, "fastest_reaction_by_r²SCAN+rVV10_at_250_C": {"equation": "Hf(NMe₂)₄ → C₈H₂₃HfN₄* + H*, by C–H scission", "doubts": ["Some of these results are doubtful; see the notes after them."], "sort": "scission of one of its C–H bonds", "lengths_at_its_top_Å": {"C–H, parting": 1.45}, "bader_charge_of_the_gas's_atoms_at_its_end_e": 0.17, "barrier_eV": {"r²SCAN+rVV10": 0.63, "rev-vdW-DF2": 0.8, "optB88-vdW": 1.01, "spread": "0.38 eV (60%)"}, "reaction_energy_eV": {"r²SCAN+rVV10": -4.52, "rev-vdW-DF2": -3.58, "optB88-vdW": -3.55, "spread": "0.97 eV (21%)"}, "vibrations": "calculated", "notes_on_the_results": {"doubts": ["On its path the molecule comes near its periodic image, so the values include that contact.", "Its reaction energy is that of a lower form of the product, to which no way was calculated."]}}, "log10_rate_of_the_fastest_reaction_per_site_per_second": {"r²SCAN+rVV10": [4.1, 4.1, 4.0], "rev-vdW-DF2": [3.9, 4.1, 4.0], "optB88-vdW": [1.8, 3.7, 4.0], "spread": [2.3, 0.4, 0.0]}, "other_reactions": [{"equation": "Hf(NMe₂)₄ → Hf(NMe₂)₃* + NMe₂*", "doubts": ["Some of these results are doubtful; see the notes after them."], "r²SCAN+rVV10": {"reaction_energy_eV": -3.84}, "notes_on_the_results": {"doubts": ["At 250 °C its product mostly falls back.", "Its saddle is very loose, or another motion's.", "On its path the molecule comes near its periodic image, so the values include that contact."]}}]}, "HfO₂": {"cell": "1.19 nm², 105 atoms before the gas, 1×1 k-points and 540 eV", "doubts": ["Some of these results are doubtful; see the notes after them."], "whole_molecule": {"held_by": "1 bond between its Hf and the face's O, 1 bond between its N and the face's Hf and 1 hydrogen bond between its N and the face's H", "shortest_distances_Å": {"its Hf to the face's O": 2.13, "its N to the face's Hf": 2.33, "its N to the face's H": 1.88}, "its_most_stretched_bond": "Hf–N, by 11%", "bader_charge_of_the_bound_molecule_e": 0.07, "binding_energy_eV": {"r²SCAN+rVV10": -2.19, "rev-vdW-DF2": -1.83, "optB88-vdW": -2.14, "HSE06-D3(BJ)": -2.18, "ωB97M-V": -2.24, "spread": "0.41 eV (19%)"}, "vibrations": "calculated", "desorption": {"log10_rate_constant_per_second": {"r²SCAN+rVV10": [-2.5, 2.2, 5.5], "rev-vdW-DF2": [1.7, 5.7, 8.3], "optB88-vdW": [-1.9, 2.7, 5.9], "HSE06-D3(BJ)": [-2.4, 2.3, 5.5], "ωB97M-V": [-3.2, 1.7, 5.0], "spread": [4.9, 4.0, 3.3]}}}, "fastest_reaction_by_r²SCAN+rVV10_at_250_C": {"equation": "O–H* + Hf(NMe₂)₄ → O–Hf(NMe₂)₃* + HNMe₂", "doubts": ["Some of these results are doubtful; see the notes after them."], "sort": "exchange of its NMe₂ with the face's O–H", "lengths_at_its_top_Å": {"O–H, parting": 1.1, "H–N, forming": 1.5, "Hf–O, forming": 2.56}, "barrier_eV": {"r²SCAN+rVV10": 0.13, "rev-vdW-DF2": 0.16, "optB88-vdW": 0.12, "HSE06-D3(BJ)": 0.13, "ωB97M-V": 0.11, "spread": "0.05 eV (38%)"}, "desorption_barrier_of_the_by_product_eV": {"r²SCAN+rVV10": 1.08, "rev-vdW-DF2": 0.94, "optB88-vdW": 1.08, "HSE06-D3(BJ)": 0.92, "ωB97M-V": 1.17, "spread": "0.25 eV (23%)"}, "vibrations": "calculated and estimated", "notes_on_the_results": {"doubts": ["Another proposed path, which might be lower, came to nothing in DFT."]}}, "log10_rate_of_the_fastest_reaction_per_site_per_second": {"r²SCAN+rVV10": [4.1, 4.1, 4.0], "rev-vdW-DF2": [4.1, 4.1, 3.9], "optB88-vdW": [4.1, 4.1, 4.0], "HSE06-D3(BJ)": [4.1, 4.1, 4.0], "ωB97M-V": [4.1, 4.1, 4.0], "spread": [0.0, 0.0, 0.1]}, "other_reactions": [{"equation": "Hf(NMe₂)₄ → HfC₈H₂₄N₄(H)*, with what it took from the face in brackets", "no_result": "DFT followed it, but its top, its product or its rate was unsound, so its values are left out. As calculated it wasn't clearly faster than those that are given, though it might be."}, {"equation": "Hf(NMe₂)₄ → Hf(NMe₂)₃* + NMe₂*", "no_result": "DFT followed it, but its top, its product or its rate was unsound, so its values are left out. As calculated it wasn't clearly faster than those that are given, though it might be."}], "notes_on_the_results": {"doubts": ["The face has rearranged under the bound molecule, in that 1 of its Hf–O bonds parted. The binding includes that, and no barrier to it was searched for."]}}}, "comparison": {"about": "These are calculated steps on ideal slabs, and no forecast of whether or where a film grows, even where the methods agree. A rule that we built on such steps called 22 of 50 published cases of selective deposition rightly (44%), where always saying “no selectivity” gets 25. What follows comes from the same states as the rates above. The precursor's uptake is how often an empty site gains it for at least a second. Where the bound molecule stays that long, every collision is assumed to count, less any that a calculated saddle before that state turns back. Otherwise it's the collisions times the chance of its likeliest reaction that leaves its central atom there. It has a range where a product can fall back or carry that atom off, or where the whole molecule, if it ignored its neighbours, would fill most sites but leaves within a second, as the further step that uses that state up takes a second or no time. Where r²SCAN+rVV10 has a by-product leave within that second, its calculated exit is the further step, and gives no range.", "log10_of_the_precursor's_uptake_on_Ir(111)_over_that_on_HfO₂": {"r²SCAN+rVV10": [0.0, 0.0, 0.0], "rev-vdW-DF2": [0.0, 0.0, 0.2], "optB88-vdW": [0.0, 0.0, 0.0], "spread": [0.0, 0.0, 0.2]}, "at_250_C": "By r²SCAN+rVV10, on Ir(111) the precursor binds by 4.1 eV and stays, and is assumed to be taken up at every collision, which is an upper limit, as any barrier on its way in is left out. On HfO₂ the precursor is taken up by reacting (O–H* + Hf(NMe₂)₄ → O–Hf(NMe₂)₃* + HNMe₂), at about 10^4 s⁻¹. Its calculated uptake is within tenfold on the two by all 3 methods. It's over 1 s⁻¹ on both by all 3 methods."}, "run_times": {"about": "Measured hours of all the calculations that this pair draws on, most of which other records share. A card is a GPU.", "programs": ["dft", "dft", "PET-MAD-S 1.6.0", "simple-dftd3 1.7"], "r²SCAN+rVV10": {"core_hours": 966.21}, "rev-vdW-DF2": {"core_hours": 61.99}, "optB88-vdW": {"core_hours": 48.47}, "HSE06-D3(BJ)": {"core_hours": 3.02, "card_hours": 0.06}, "ωB97M-V": {"core_hours": 8.68, "card_hours": 0.14}, "searches, and other runs": {"core_hours": 133.8, "card_hours": 0.1}}}